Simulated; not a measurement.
{"formula": "Ba3Sn2P4", "space_group": "P2_1/c", "property": "relaxed structure and formation energy", "method": {"name": "r²SCAN+rVV10", "program": "dft", "known_error": "On compounds with a large volume per atom in our tests, it missed measured formation enthalpies by 0.06 eV per atom and volumes by 1.7% on average. Its competing phases and elements may have used any of our builds. Put on one zero, their energies agreed within 0.13 meV per atom in nine of ten, but about one magnetic run in fifty ended in another state."}, "notes": ["A learned potential took the relaxation's first steps, and DFT finished it. No distortion of lower symmetry was looked for, except any that an order of spins or orbitals brings, so the crystal may be unstable against one.", "The values with spin–orbit coupling rest on a further run, with no atom moved. All the others leave it out.", "The hull is built from a list of measured and predicted phases of these elements, in the same method. Most of those were relaxed by a learned potential and then loosely by DFT, which in a few left the potential's cell as it was.", "A label such as Ba1 counts that element's sites, in the structure's order.", "The formation energy is relative to bcc Ba, grey Sn and black P (measured enthalpies usually start from red P or else from white P, which lies higher).", "Our list of phases has no other structure of this formula, so none was compared."], "caution": "Some of these results are doubtful; see the notes after them.", "values": {"formation_energy_eV_per_atom": -0.964, "energy_above_hull_meV_per_atom": 0, "cohesive_energy_eV_per_atom": 4.05, "band_gap_eV": 0.97, "gap_is_direct": false, "least_direct_gap_eV": 1.05, "density_g_per_cm3": 4.63, "volume_Å3_per_atom": 30.83, "magnetic_order": "none", "formation_energy_with_spin_orbit_eV_per_atom": -0.963, "band_gap_with_spin_orbit_eV": 0.96, "least_direct_gap_with_spin_orbit_eV": 1.05, "dimensions_of_bonding": 3, "is_polar": false, "nearest_neighbours_Å": {"Sn–P": 2.5, "Ba–P": 3.19}, "neighbours": {"Ba1 and Ba3": "6 P at 3.19 to 3.39 Å [BaP₆ octahedron, angles 79 to 102°]", "Ba2": "6 P at 3.26 to 3.41 Å [BaP₆ octahedron, angles 76 to 104°]", "Sn1 and Sn2": "3 P at 2.50 to 2.61 Å and 1 Sn at 2.83 Å [SnP₃, with angles of 98 to 116°]", "P1 and P4": "2 Sn at 2.54 to 2.61 Å (82 to 103° apart) and 4 Ba at 3.22 to 3.41 Å", "P2 and P3": "1 Sn at 2.50 Å and 5 Ba at 3.19 to 3.34 Å"}, "shortest_distances_of_other_pairs_Å": {"Ba–Sn": 3.74}, "lowest_mixture_of_other_formulas": [{"formula": "Ba5Sn2P6", "space_group": "Pbam", "share_of_atoms": 0.722, "formation_energy_eV_per_atom": -1.05, "structure_is_by_analogy": true}, {"formula": "BaSn2P2", "space_group": "R-3m", "share_of_atoms": 0.278, "formation_energy_eV_per_atom": -0.613, "structure_is_from": "Alexandria"}], "energy_above_that_mixture_meV_per_atom": -35}, "measured": ["Measured at an unlisted temperature: a = 7.886 Å, b = 19.278 Å, c = 7.869 Å and β = 112.80° (Marsh and Bernal, Acta Crystallographica B, 1995; COD 2101314). The relaxed volume is 0.6% larger. In the measured cell, the relaxed fractional coordinates put every atom within 0.04 Å of its measured place.", "Measured: volume 30.63 Å³/atom (diffraction)."], "structure": {"cell": {"a": 7.906, "b": 19.331, "c": 7.878, "beta": 112.82}, "sites": [["Ba", "4e", 0.1813, 0.1955, 0.0515], ["Ba", "4e", 0.233, 0.0614, 0.5481], ["Ba", "4e", 0.2968, 0.688, 0.9302], ["Sn", "4e", 0.2276, 0.5055, 0.5542], ["Sn", "4e", 0.3542, 0.6203, 0.413], ["P", "4e", 0.0268, 0.5571, 0.7099], ["P", "4e", 0.0694, 0.6793, 0.1989], ["P", "4e", 0.4421, 0.1897, 0.8166], ["P", "4e", 0.4688, 0.072, 0.2811]], "relaxed_in": "r²SCAN+rVV10", "before_relaxation": {"source": "a measured one from the Crystallography Open Database", "space_group": "P2_1/c", "cell": {"a": 7.886, "b": 19.278, "c": 7.869, "beta": 112.8}, "sites": [["Ba", "4e", 0.1822, 0.1947, 0.0519], ["Ba", "4e", 0.2306, 0.0614, 0.5441], ["Ba", "4e", 0.2982, 0.6884, 0.9328], ["Sn", "4e", 0.2252, 0.5058, 0.5513], ["Sn", "4e", 0.3526, 0.6202, 0.4124], ["P", "4e", 0.0272, 0.5571, 0.7128], ["P", "4e", 0.0657, 0.6788, 0.1954], ["P", "4e", 0.4398, 0.1894, 0.8125], ["P", "4e", 0.4651, 0.0714, 0.2768]]}}, "notes_on_the_results": {"notes": ["Through their 6 P, Ba1 and Ba3 each share edges with 9 Ba and 2 Sn, and corners with 4 Ba (Ba–P–Ba 168 to 178°) and 4 Sn. Through its 6 P, Ba2 shares edges with 8 Ba and 1 Sn, and corners with 4 Ba (Ba–P–Ba 168 to 171°) and 8 Sn. Through its 3 P, Sn1 shares edges with 2 Ba and 1 Sn, and corners with 8 Ba and 1 Sn (Sn–P–Sn 103°). Through its 3 P, Sn2 shares edges with 3 Ba, and corners with 8 Ba and 1 Sn (Sn–P–Sn 103°).", "The relaxed crystal is itself among the listed phases, one from the Materials Project, and the Materials Project or the COD lists a sample in its space group.", "No moments survive from a start with parallel spins.", "The band gap is indirect, from a point near k = (0.42, 0, −0.08) to Γ. The least direct gap lies at Γ. Here k is in the reciprocal axes of the conventional cell.", "At its size, the gap in r²SCAN+rVV10 is typically 20 to 40% too narrow, by our tests, and can be under half the real one."]}, "run_times": {"relaxation_and_ground_state": ["The learned potential PET-MAD, first guess at the structure, which DFT may not use (36 atoms): 14 s on 4 vCPUs (Intel Xeon).", "r²SCAN+rVV10 single point, 3 runs (36 atoms): from 12 s (12 k-points) to 26 s (10 k-points, spin-polarised) on 16 vCPUs, summing to 61 s.", "r²SCAN+rVV10 relaxation (36 atoms, 20 k-points, 6 steps): 35 s on 16 vCPUs (AMD EPYC).", "r²SCAN+rVV10 single point with band energies, 3 runs (36 atoms, 24 k-points): from 23 s (bands at 15 k-points) to 59 s (bands at 55 k-points) on 16 vCPUs (AMD EPYC), summing to 1.9 min.", "r²SCAN+rVV10+SOC single point with band energies (36 atoms, 12 k-points, bands at 13 k-points): 61 s on 16 vCPUs (AMD EPYC).", "Together these used 74 vCPU-minutes."]}}